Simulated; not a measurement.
{"formula": "ThCu2P2", "space_group": "P-3m1", "property": "infrared spectrum", "method": {"name": "r²SCAN, from the harmonic vibrations at Γ and the Born charges", "program": "dft", "known_error": "In our tests of r²SCAN on 200 measured infrared and Raman lines of 41 crystals, half of the frequencies were within 1.6% and nine in ten within 7%, soft ones worst, but no intensity was compared with a measurement."}, "notes": ["By symmetry, the optical modes are 2A1g + 2Eg, seen in Raman spectra alone; and 2A2u + 2Eu, seen in infrared spectra alone.", "Only a few kinds of bond are examined in naming a mode's motion, so it may also stretch others.", "The lines are at their harmonic, transverse frequencies. Stability away from Γ wasn't calculated. Intensities are areas, averaged over directions and for a mole of the formula as it's written. A relative one has the largest as 100, and is null where symmetry forbids the line. Brackets give the direction of the field that is absorbed. Only the main shares of the kinetic energy are given.", "The values leave out spin–orbit coupling.", "The remaining notes are on the crystal's structure and ground state.", "A real form can lie above another if it is made at high pressure or temperature. DFT can also misrank two forms, as r²SCAN puts rutile above anatase, and hcp Co above bcc."], "caution": "Some of these results are doubtful; see the notes after them.", "values": {"infrared_active_lines": 4, "strongest_line_cm-1": null}, "structure": {"cell": {"a": 4.008, "c": 6.491}, "sites": [["Th", "1a", 0, 0, 0], ["Cu", "2d", "1/3", "2/3", 0.3642], ["P", "2d", "1/3", "2/3", 0.7312]], "relaxed_in": "r²SCAN", "starting_structure": "a measured one from the Crystallography Open Database"}, "ground_state": {"method": "r²SCAN", "program": "dft", "energy_above_hull_meV_per_atom": 27, "magnetic_order": "none"}, "notes_on_the_results": {"notes": ["In r²SCAN the gap is only 0.24 eV, under the 0.3 eV that we ask of an infrared spectrum. So the spectrum's numbers are only as calculated, and none but the number of lines counts as a value.", "The Born charges, as means over directions and each element's atoms, are 5.69 for Th, 0.22 for Cu and −3.07 for P.", "The remaining notes are on the crystal's structure and ground state.", "The crystal lies 27 meV per atom above another structure of this formula, one from Alexandria in space group Pnma.", "In r²SCAN, a gap as narrow as this crystal's is often half the real one, or less."]}, "run_times": {"this_property": ["r²SCAN DFPT Γ-point phonons, permittivity and Born charges with their ground state (5 atoms, 450 k-points, further k-points of its own for the field's response): 24 s on 16 vCPUs (AMD EPYC)."]}}